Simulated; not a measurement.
{"formula": "HgIn2Te4", "space_group": "I-42m", "property": "relaxed structure and ground state", "method": {"name": "r²SCAN+D3", "program": "dft", "in_general": "The crystal is relaxed with density functional theory in a plane-wave PAW code, using r²SCAN+D3, with spin. That is r²SCAN, a meta-GGA functional, with the D3(BJ) correction for dispersion forces. DFT starts from a learned potential's guess (PET-MAD or PET-OMat) where that lies near the starting structure, and from the starting structure too where the guess goes far. A few collinear magnetic orders are tried wherever a moment survives, and the relaxation keeps the starting symmetry unless such an order lowers it. All this is at 0 K, for perfectly ordered crystals, without zero-point energy, spin–orbit coupling or a Hubbard U. D3 adds an attraction between pairs of atoms, whose strength goes by their elements and their numbers of neighbours. It is used with Becke–Johnson damping and without its three-body term. D4 has one, but its pair terms differ too, since they depend on charges and have other fitted numbers. In the binding between layers, chains or molecules, that difference outweighed the triples in about half of 38 crystals that we compared. For some elements the pairs' strength can change abruptly with the number of neighbours, which put steps of up to 75 meV per atom in the energies of their measured crystals as we scaled the cells. Such steps turned up with Cr, Mn, Fe, Co, Ni, Ge, Mo, Tc, Ru, Pd, In, Sn, W, Re, Tl and Pb, though seldom with some of them.", "caveats": ["Spin–orbit coupling, which is left out, may narrow this gap. In our tests on 257 tellurides, pooled over methods from PBE and r²SCAN to hybrids and G₀W₀, it took 0.2 eV off the gap in the median, and up to 0.6.", "Two orderings of Hg and In have been reported. This is the one in I-42m, and the one in I-4 is calculated apart."]}, "notes": ["The dispersion term of r²SCAN+D3 can change abruptly with an atom's number of neighbours. As we scaled measured crystals' cells, this put steps of up to 5 meV per atom in the energies of some with In. We didn't check this crystal or its elements' references for such a step. One could make its cell and energy wrong."], "values": {"volume_Å3_per_atom": 35.08, "density_g_per_cm3": 6.36, "formation_energy_eV_per_atom": -0.387, "band_gap_eV": 0.9, "least_direct_gap_eV": 0.9, "magnetic_order": "none"}, "structure": {"cell": {"a": 6.221, "c": 12.69}, "sites": [["Hg", "2a", 0, 0, 0], ["In", "4d", 0, 0.5, 0.25], ["Te", "8i", 0.2789, 0.2789, 0.1135]], "relaxed_in": "r²SCAN+D3", "starting_structure": "a guess, made by ordering Hg and In as in a defect stannite, in the cell of an entry of the Crystallography Open Database", "before_relaxation": {"space_group": "I-42m", "cell": {"a": 6.186, "c": 12.37}, "sites": [["Hg", "2a", 0, 0, 0], ["In", "4d", 0, 0.5, 0.25], ["Te", "8i", 0.273, 0.273, 0.113]]}}, "notes_on_the_results": {"notes": ["Relaxed HgIn₂Te₄: space group I-42m, 7 atoms in the primitive cell, 35.08 Å³ per atom, 6.36 g/cm³", "Neighbours: Hg has 4 Te at 2.85 Å [HgTe₄ tetrahedron, angles 105 to 119°]. In has 4 Te at 2.81 Å [InTe₄ tetrahedron, angles 104 to 112°]. Te has 2 In at 2.81 Å and 1 Hg at 2.85 Å.", "Formation energy: −0.387 eV per atom, from solid Hg (space group R-3m), fcc In (space group Fm-3m, not its usual form) and trigonal Te (space group P3_121).", "Magnetism: no moments survive from a start with parallel spins.", "Band gap (r²SCAN+D3): 0.90 eV, direct, at Γ. Spin–orbit coupling, which is left out, may narrow this gap. In our tests on 257 tellurides, pooled over methods from PBE and r²SCAN to hybrids and G₀W₀, it took 0.2 eV off the gap in the median, and up to 0.6."]}, "run_times": {"this_calculation": ["The learned potential PET-MAD, first guess at the structure, which DFT may not use (7 atoms): 16 s on 4 vCPUs (AMD EPYC).", "r²SCAN+D3 single point, 2 runs (7 atoms): 10 s (6×6×6 k-mesh) and 64 s (36 k-points, spin-polarised) on 4 vCPUs.", "r²SCAN+D3 relaxation, 2 runs (7 atoms): 24 s (147 k-points, 3 steps) and 41 s (75 k-points, 7 steps) on 4 vCPUs (AMD EPYC).", "r²SCAN+D3 single point with band energies, 4 runs (7 atoms, 5×5×5 k-mesh): from 9 s (bands at 11 k-points) to 34 s (bands at 61 k-points) on 4 vCPUs, summing to 74 s.", "s-dftd3, D3 dispersion energies at several volumes (7 atoms): 1 s on 4 vCPUs (AMD EPYC).", "Together these used 15 vCPU-minutes."]}}